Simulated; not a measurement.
{"property": "core-level binding energies and their shifts (XPS)", "surface": "bare Mo(110)", "species": "AlEt3 (triethylaluminium), adsorbed whole. Its Al is bonded to 3 Mo of the surface; 3 of its H are each bonded to 1 Mo of the surface; 3 of its C are each bonded to 1 Mo of the surface.", "structure_from": "r²SCAN+rVV10 in our DFT code relaxed it, after a search with a learned potential. It's the lowest structure found in which the adsorbate stays whole, but the search also met a lower product of a reaction. In that functional it lies at -2.61 eV from the clean slab and the free adsorbate.", "series": ["Core levels after adsorption of compounds of Al on bare Mo(110), changing the ligands", "Core levels after adsorption of AlEt3 on the close-packed faces of bare metals, changing the metal", "Core levels after adsorption of AlEt3 on the metals, nitrides and oxides that meet in selective deposition, changing the surface"], "slab": "The slab was cut from the bulk crystal, with 4 atomic layers. The lowest 2 are held at the bulk's places. Here its cell has 64 Mo, Al, 6 C and 15 H in all, on 1.12 nm², which makes 0.89 of the added species per nm².", "definition": "A binding energy is the energy that takes one electron out of that atom's core shell, with the other electrons relaxed and the nuclei held, as in the main line of an X-ray photoelectron spectrum (XPS). It counts from the Fermi level. For a shift from a gas, the clean face's work function is added. A shift is this line less the other, so that a positive one is a higher binding energy. Its initial-state part is the change in the depth of the shell's Kohn–Sham level without a hole, and its final-state part is the rest, which is negative where the hole is better screened. Satellites, multiplets and vibrations are left out.", "method": "Plane-wave PAW DFT in VASP 6.6.1, in r²SCAN, RPBE and PBEsol, all on that one structure, with a cutoff of 450 eV, real-space projectors, Gaussian smearing of 0.15 eV, a Γ-centred 3×3 mesh, and the Coulomb kernel cut off across the vacuum. The PAW files are Mo_sv, Al_GW, C and H. Each energy is the difference of two self-consistent total energies, with and without the hole (ΔSCF). The hole is spherical and has no spin, and the rest of the core is frozen. The runs have no spin. The electron goes to the Fermi level. Our own classical correction, for a charge and its mirror image with the calculated dipole, takes out the repulsion of the hole's periodic images. Charges are Bader's, from critic2, and count the hole's own. They're only a rough guide to a shift, since a hole makes its atom's basin swell, and the border between two atoms of one element moves easily. So a species' gain of Bader electrons overstates what the hole draws from the slab, most of all where its atom is bonded to the surface. A bond here is a distance within about 0.4 Å of the sum of two covalent radii.", "scale": "The calculation gives only differences, so each functional is made to match one measured line of each element, which no shift depends on: Al 2p3/2 at 72.7 eV from the Fermi level in aluminium (as given by Preobrajenski et al., 2021); C 1s at 290.84 eV in CH4 gas (as given by Wang and Chong, 2025); Mo 3d5/2 at 227.9 eV from the Fermi level in molybdenum (as given by the X-Ray Data Booklet).", "known_errors": "Our lab check was on faces of metals, clean and with atoms or small molecules. r²SCAN missed 19 measured shifts of the substrate's own top atoms by 0.07 eV on average, or 20% of their mean size (RPBE by 0.06 eV and PBEsol by 0.06 eV), and by 0.1 at most, and had the right sign in 15 of the 15 of 0.2 eV or more. It missed 34 binding energies by 0.20 eV on average, or 0.05% (RPBE by 0.26 eV and PBEsol by 0.27 eV), and by 0.7 at most. In a change of those from one species or surface to another it missed by 0.29 eV, or 23% of the changes' mean size. That met our own marks. It had no case like this one, with such a species on this sort of substrate, so these values' errors may be larger. The scale of Al is set in a metallic crystal, and carries over to other materials less well. On such scales r²SCAN's binding energies of gases were off from measurements by -0.1 to +0.1 eV for Sn, -1.2 to -0.3 eV for Ti, -1.1 to -0.3 eV for Cr, +0.3 to +0.4 eV for Fe and +0.2 to +0.9 eV for Co (at most 0.3%), and no other element was tested. A distance between such a line and another element's has that error too, and shifts between like compounds should be surer. On the molecules by which we chose the PAW files, r²SCAN's shifts differed on average from those of all-electron PySCF, whose whole core relaxes, by 0.15 eV for Al (6%; 6 molecules; 0.09 eV in the final-state part alone), 0.05 eV for C (1%; 10 molecules; 0.03 eV in the final-state part alone) and 0.17 eV for Mo (3%; 4 molecules; 0.04 eV in the final-state part alone). In tests on Al, Cu or Ru, a line moved by 0.02 eV on average and 0.07 at most with the holes twice as far apart, at the same coverage (6 holes, in PBEsol); by 0.01 eV on average and 0.02 at most with a finer k-mesh (6 holes, in PBEsol); by 0.04 eV on average and 0.14 at most with a cutoff of 600 eV and exact projectors (6 holes, in r²SCAN). At the top of a tall species the holes' distance moved one by 0.11 eV. No thicker slab of a metal was tested. No shift of a surface species from a free molecule was checked against measurements, and such a one also has the error of the face's vacuum level. The lines are for this coverage, and include the field of the species in the other cells. In three PBEsol tests outside metals, a quarter of the coverage moved a line by 0.14 to 0.37 eV, or 14 to 27% of the species' change to the vacuum level. A line also depends on its structure: bonds 0.02 Å shorter moved one molecule's Hf 4f by 0.22 eV.", "substrate": {"about": "Its own lines are of a hole in a supercell of 64 atoms of the bulk crystal, at the slab's calculated lattice. The scales' crystals have lattices of their own, so even a pure metal's line can differ a little from the one that sets its scale.", "binding_energy_eV": {"Mo 3d5/2": {"r²SCAN": 227.9, "RPBE": 227.9, "PBEsol": 227.9}}, "clean_face's_work_function_eV": {"r²SCAN": 4.63, "RPBE": 4.45, "PBEsol": 4.74}, "work_function_with_the_species_in_r²SCAN_eV": 3.82}, "lines": [{"line": "Al 2p3/2", "atom": "Al1", "which_is": "Al in AlEt3, bonded to 3 C, and to 3 Mo of the surface", "atoms_like_it_with_itself": 1, "bond_lengths_ang": {"C": [2.01, 2.02, 2.03], "surface Mo": [2.69, 2.73, 2.74]}, "height_over_the_clean_face's_outermost_heavy_atom_ang": 2.2, "binding_energy_eV": {"r²SCAN": 71.99, "RPBE": 72.04, "PBEsol": 71.98}, "shifts": [{"from": "free AlEt3's Al bonded to 3 C", "eV": {"r²SCAN": -2.29, "RPBE": -2.36, "PBEsol": -2.16}, "initial-state_part_in_r²SCAN_eV": 0.63, "final-state_part_in_r²SCAN_eV": -2.92}], "in_r²SCAN": {"bader_charge_without_and_with_the_hole_e": [2.12, 1.45], "species'_gain_of_bader_electrons_with_the_hole": 1.27, "correction_for_the_hole's_images_already_included_eV": 0.0}}, {"line": "C 1s", "atom": "C2", "which_is": "C in AlEt3, bonded to 2 H, C and Al, and to Mo of the surface", "atoms_like_it_with_itself": 3, "bond_lengths_ang": {"H": [1.1, 1.14], "C": [1.53], "Al": [2.02], "surface Mo": [2.61]}, "height_over_the_clean_face's_outermost_heavy_atom_ang": 2.7, "binding_energy_eV": {"r²SCAN": 283.58, "RPBE": 283.62, "PBEsol": 283.68}, "shifts": [{"from": "free AlEt3's C bonded to 2 H, C and Al", "eV": {"r²SCAN": -1.15, "RPBE": -1.27, "PBEsol": -1.06}, "initial-state_part_in_r²SCAN_eV": 1.64, "final-state_part_in_r²SCAN_eV": -2.79}], "in_r²SCAN": {"bader_charge_without_and_with_the_hole_e": [-0.71, -1.34], "species'_gain_of_bader_electrons_with_the_hole": 0.7, "range_of_the_like_atoms'_initial-state_shifts_from_this_one_eV": [-0.08, 0.02], "correction_for_the_hole's_images_already_included_eV": -0.02}}, {"line": "C 1s", "atom": "C3", "which_is": "C in AlEt3, bonded to 3 H and C", "atoms_like_it_with_itself": 3, "bond_lengths_ang": {"H": [1.09, 1.09, 1.1], "C": [1.53]}, "height_over_the_clean_face's_outermost_heavy_atom_ang": 3.4, "binding_energy_eV": {"r²SCAN": 284.61, "RPBE": 284.61, "PBEsol": 284.55}, "shifts": [{"from": "free AlEt3's C bonded to 3 H and C", "eV": {"r²SCAN": -1.11, "RPBE": -1.24, "PBEsol": -1.08}, "initial-state_part_in_r²SCAN_eV": 1.14, "final-state_part_in_r²SCAN_eV": -2.25}], "in_r²SCAN": {"bader_charge_without_and_with_the_hole_e": [0.0, -1.1], "species'_gain_of_bader_electrons_with_the_hole": 0.57, "correction_for_the_hole's_images_already_included_eV": -0.05}}, {"line": "Mo 3d5/2", "atom": "Mo4", "which_is": "surface Mo bonded to H and 10 Mo, and to C and Al of the species", "atoms_like_it_with_itself": 3, "bond_lengths_ang": {"H": [2.08], "Mo": "2.71 to 3.18", "species C": [2.57], "species Al": [2.69]}, "height_over_the_clean_face's_outermost_heavy_atom_ang": 0.1, "binding_energy_eV": {"r²SCAN": 227.78, "RPBE": 227.77, "PBEsol": 227.78}, "shifts": [{"from": "the substrate's own line", "eV": {"r²SCAN": -0.11, "RPBE": -0.13, "PBEsol": -0.12}, "initial-state_part_in_r²SCAN_eV": 0.0, "final-state_part_in_r²SCAN_eV": -0.11}], "in_r²SCAN": {"bader_charge_without_and_with_the_hole_e": [-0.08, -0.52], "correction_for_the_hole's_images_already_included_eV": 0.0}}], "agreement_of_the_functionals": {"shifts_whose_sign_they_agree_on": 4, "shifts_whose_sign_they_disagree_on": 0, "their_mean_span": "0.15 eV, or 13% of the shifts' mean size"}, "clean_face's_top_atoms'_binding_energies_in_r²SCAN_eV": ["Mo bonded to 10 Mo, 0.0 Å deep: 227.71", "Mo bonded to 14 Mo, 2.1 Å deep: 228.03"], "structure": {"about": "In Å, with z along the outward normal. The atoms with lines are numbered, and the rest of the species and the slab's nearest atoms follow.", "cell_ang": [[10.891, 0.0, 0.0], [-3.63, 10.268, 0.0], [0.0, 0.0, 22.0]], "atoms": ["Al1 0.00 0.00 0.00", "C2 -0.34 -1.93 0.47", "C3 2.67 -0.28 1.22", "Mo4 -1.34 0.98 -2.12", "C -1.22 2.45 1.22", "C -1.58 1.19 0.43", "H -2.09 3.10 1.37", "H -0.82 2.20 2.20", "H -0.46 3.05 0.70", "H -2.32 1.53 -0.37", "H -2.24 0.54 1.01", "C 1.79 0.76 0.52", "H 2.83 -1.17 0.60", "H 3.67 0.12 1.45", "H 2.22 -0.61 2.16", "H 1.57 1.61 1.18", "H 2.44 1.28 -0.25", "C -1.64 -2.19 1.24", "H -1.65 -1.66 2.19", "H -2.51 -1.85 0.67", "H -1.79 -3.26 1.45", "H -0.27 -2.75 -0.31", "H 0.54 -2.20 1.07", "Mo -0.42 -1.67 -2.12", "Mo 1.45 0.97 -2.11", "Mo -3.11 6.05 -2.23", "Mo -4.06 0.95 -2.23", "Mo -6.72 0.95 -2.24", "Mo -0.38 2.22 -4.34", "Mo -2.20 -0.35 -4.34", "Mo -2.23 3.54 -2.24", "Mo 2.36 -1.64 -2.25", "Mo -3.14 -1.64 -2.22", "Mo 3.24 3.52 -2.23", "Mo -2.23 -4.21 -2.24", "Mo -3.11 2.22 -4.36", "Mo 0.52 3.53 -2.23", "Mo 0.49 -0.33 -4.33"]}, "run_times": ["the ground state of a slab in VASP, in PBEsol and then RPBE and then r²SCAN (86 atoms): 2,506 s on 16 vCPUs (AMD EPYC).", "a core hole of a slab in VASP, in PBEsol and then RPBE and then r²SCAN, 4 runs (86 atoms): 2,318 to 3,392 s each on 16 vCPUs (AMD EPYC, Intel Xeon)."]}